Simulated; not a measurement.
{"defect": "a dangling bond on Si, backed by three Si (a model of the Pb1 centre)", "passivant": "Al in place of the Si", "place": "1.1 Å into the Si from interface 2, Si(001) under Si₄O₅N₂", "stack": "Si₄O₅N₂ on Si(001)", "series": ["one dangling bond's passivants (at H122, a dangling bond on Si, backed by three Si (a model of the Pb1 centre)) in a stack of Si₄O₅N₂ on Si(001), by the passivant", "Al in place of the Si on the dangling bonds in a stack of Si₄O₅N₂ on Si(001)"], "model": "The clean cell has 236 atoms and is 11.5 × 11.5 Å in the plane. It repeats 18 Å of Si and 11 Å of amorphous Si₄O₅N₂, with no vacuum. In the plane the Si has r²SCAN's lattice constant (a = 5.444 Å). The film is one small, fully bonded network of about 2.4 g/cm³, which stands in for the glass. The channel's atoms with one, two and three bonds to O or N number 4, 4 and 1 at interface 1, and 4, 5 and 3 at interface 2. The cell is one of 48 networks that were annealed by switching bonds under a model of springs, with six H atoms on chosen sorts of site. The learned potential PET-MAD relaxed the lowest, and r²SCAN chose among eight for a low energy, a clean gap, a small field in the channel and a usual density. The cell was aged until 47 anneals and pushes with PET-MAD proposed nothing that r²SCAN put 0.01 eV lower. r²SCAN then relaxed its atoms and its period. A real interface has many local structures, and this is only one.", "method": "Plane-wave PAW DFT in our DFT code, with waves that fade out about a cutoff of 510 eV and end at 561, the one k-point (¼, ¼, ¼) and 0.01 eV of Gaussian smearing. The meta-GGA r²SCAN and the screened hybrid HSE06 each relaxed all the atoms, at a fixed lattice. The learned potential PET-MAD, which knows no charge, relaxed 11 starts of the bare defect and 16 with the passivant, and proposed their forms. Rough neutral single points, and then the relaxed states' orbitals, suggested which charges could be stable with the Fermi level between about -1.6 and 2.7 eV on HSE06's scale below. No charge past ±4 was tried, nor past ±2 in a cell that differs from the clean one only by an O atom or an added H. r²SCAN relaxed the likeliest forms, and any that were built by rule, with the charge +1, 0 or −1 when bare and +2, +1 or 0 with the passivant. HSE06 relaxed the lowest of them, and further starts. Each charge's lowest state was then solved again with a free spin and a search for lower electronic states. A charge counts only if it stays at the defect, and its periodic images are removed by this study's own solution of Komsa and Pasquarello's model for layered dielectrics. The single points are only of the charges that HSE06 holds. So small a cell can't show a shallow level. A layer's band edges are calculated apart, in the same functional on a k-mesh, and lined up by the potential at its inner atoms. They are the bulk material's, and lack a thin layer's confinement, though a monolayer's are those of the lone sheet. A crystal's have r²SCAN's shift from spin–orbit coupling, which nothing else has, and a glass's lie in the tails of its bands. No energy has vibrations or temperature.", "known_errors": "Against 10 measured activation energies of H₂'s reaction with dangling bonds and of the H's loss, with zero-point terms, HSE06 was 0.35 eV off on average (16% of their size). That missed our marks, but beat predicting no change between like cases. The others' mean misses were: HISS 0.36 eV (17%), r²SCAN 0.39 eV (18%). At the Si and Ge of a channel, its barriers counted from H₂ in the gas were on average 0.33 eV too low (21%), and its energies to free an H atom 0.48 eV too high (18%). Some of the measured barriers count from H₂ dissolved in the oxide, which could move that first error by 0.1 eV (6%) either way. Those are all in Si, SiGe, SiC or SiO₂, and no other material's, passivant's or step's energy was checked. r²SCAN's anharmonic X–H stretches were on average 2.6% from 12 measured ones, some of them on free surfaces. That failed our check, as it did no better between like cases than predicting no change. Against 10 measured levels of dangling bonds at Si and SiC under SiO₂, HSE06 was 0.58 eV off on average (28% of the gap). That failed our check, as it did no better between like cases than predicting no change. On Si its +1/0 levels were on average 0.31 eV too low (28%), and its 0/−1 levels 0.13 eV too high (12%). On SiC those of a C adatom over a second-layer C, which may not be the measured centre, were 2.01 eV too high (62%). Against 46 measured levels of main-group defects in bulk crystals, placed in the middle of such stacks' channels, HSE06 gave a value for 43, and was 0.13 eV off on average (7% of the gap). That missed our marks, but beat predicting no change between like cases. Against 24 measured levels of transition metals placed likewise, HSE06 was 0.18 eV off on average (13% of the gap). That passed our check. Against 9 measured levels in insulators, which are less surely assigned, HSE06 gave a value for 7, and was 0.54 eV off on average (8% of the insulator's calculated gap), mostly too low. That missed our marks, but beat predicting no change between like cases. Against 36 measured valence offsets at insulators, HSE06 was 0.73 eV off on average (36% of their size), mostly too low. That missed our marks, but beat predicting no change between like cases. HSE06's isotropic hyperfine couplings were a median of 22% from 9 measured ones. That missed our marks, but beat predicting no change between like cases. A 4×4 k-mesh moved r²SCAN's formation energies of seven defects by up to 0.03 eV (about 1%) in a stack on Si that is 12 Å wide, and a Si vacancy's by 0.18 eV (about 5%) in one of 11 Å. The search for forms had one round unless the method says two, and it can miss a lower one, above all in a glass. After one round, a harder search put some charge over 0.1 eV lower in r²SCAN in 18 of 70 random defects, by 0.55 eV on average (19% of those formation energies) and up to 1.3. After two, a third round did so in 8 of 50 others, by 0.47 eV on average (23% of those formation energies) and up to 1.0. A state with fewer than two unpaired electrons had our DFT code's light search for lower electronic states, and its standard one lowered none of 180 such states. In 139 defects, VASP's r²SCAN levels on the same structures differed by 0.02 eV on average (0.8% of the first layer's HSE06 gap). In 73 cases drawn at random, a wider search from another seed found a passivated form over 0.1 eV lower in r²SCAN for 21, by up to 3.44 eV (74% of its binding energy). In 69 cases, VASP's r²SCAN binding energy on the same structures differed by 0.03 eV on average (0.5%).", "notes": ["Where a charge has rebonded, that goes into its binding and reaction energies too.", "At a level outside the gap of Si, one of the two charges would in time give its carrier to those bands. It stays at the defect here, since this thin cell's gap is wider or its own atoms hold it.", "With the passivant: In HSE06's charge +2 and +1 every held start rebonded, so that the defect left the site at which it was made, or spread into the glass. A level to a charge that stayed includes that rearrangement, which needn't be undone when the carrier returns."], "conventions": "Edges, levels and orbitals count from each functional's own valence edge of Si, where that layer comes nearest to the bare defect. A built-in field makes that edge vary with depth, which moves any energy that changes the charge. A binding energy is what it takes to remove the passivant, and a reaction energy is negative where passivation gives energy off. A solid element has its r²SCAN structure, a dense k-mesh, and no spin unless it's Cr, Mn, Fe, Co or Ni. A hybrid's energy for a metal is a doubtful zero, as the program often warned there of an unstable state, and its search lowered Co and Ni by 0.1 to 0.3 eV an atom. An energy at an edge or at mid-gap has the Fermi level there in Si, and each defect in its lowest held charge. Atoms keep their numbers in the clean stack, added ones follow those, and z runs across the layers. Each near atom is at its periodic image nearest the defect, so a bond may cross the cell's edge. An IAO charge is an atom's charge in our DFT code's intrinsic atomic orbitals.", "band_edges_eV": {"HSE06": {"Si": {"valence": 0.0, "conduction": 1.13}, "amorphous Si₄O₅N₂": {"valence": -2.21, "conduction": 3.79}}, "HISS": {"Si": {"valence": 0.0, "conduction": 1.41}, "amorphous Si₄O₅N₂": {"valence": -2.54, "conduction": 4.32}}, "TASK": {"Si": {"valence": 0.0, "conduction": 1.0}, "amorphous Si₄O₅N₂": {"valence": -2.13, "conduction": 4.49}}, "r²SCAN": {"Si": {"valence": 0.0, "conduction": 0.76}, "amorphous Si₄O₅N₂": {"valence": -1.8, "conduction": 3.23}}, "G₀W₀ from HSE06, in the bulk crystal, on HSE06's scale, with no like correction to the defect's levels": {"known_error": "G₀W₀'s edges aren't shown to be better than the hybrids'. It has no vertex terms or vibrations, its gap of Si is 1.41 eV, or 26% over the 1.12 measured at room temperature, and a start from r²SCAN made seven crystals' gaps 6 to 15% narrower.", "Si": {"valence": -0.55, "conduction": 0.86}}}, "reaction_energy_at_mid-gap_eV": {"exchanging atoms with fcc Al and Si": {"HSE06": -0.14, "HISS": -0.18, "r²SCAN": -0.05}}, "effect on the gap of Si": {"bare, it has a deep level in the gap; with the passivant, it has a deep level in the gap, with a charge that has rebonded": ["HSE06", "HISS", "TASK"], "bare, it is neutral across the gap; with the passivant, it has a deep level in the gap, with a charge that has rebonded": ["r²SCAN"]}, "lowest_held_charges_as_the_Fermi_level_rises_through_that_gap": {"bare": {"HSE06": ["+1", "0"], "HISS": ["+1", "0"], "TASK": ["0", "−1"], "r²SCAN": ["0"]}, "passivated": {"HSE06": ["+2", "0"], "HISS": ["+2", "0"], "TASK": ["+2", "0"], "r²SCAN": ["+2", "0"]}}, "charge_transition_levels_eV": {"bare": {"+1/0": {"HSE06": 0.13, "HISS": 0.22, "TASK": -0.18, "r²SCAN": -0.15}, "0/−1": {"HSE06": 1.13, "HISS": 1.47, "TASK": 0.98, "r²SCAN": 0.88}}, "passivated": {"+2/+1, which are never the lowest together in HSE06": {"HSE06": 0.87, "HISS": 1.05, "TASK": 0.6, "r²SCAN": 0.55}, "+2/0": {"HSE06": 0.37, "HISS": 0.57, "TASK": 0.06, "r²SCAN": 0.12}, "+1/0, which are never the lowest together in HSE06": {"HSE06": -0.14, "HISS": 0.09, "TASK": -0.47, "r²SCAN": -0.3}}}, "agreement_of_the_functionals": {"all_give_the_reaction_with_the_elements_one_sign": true}, "bare_at_mid-gap_in_HSE06": [{"charge": "0", "net_spin_moment_mu_B": 1, "atoms": [{"atom": "Si2", "bonds_angstrom": {"Si10": 2.317, "Si11": 2.323, "Si3": 2.325}, "bond_angles_degrees": [105.4, 107.0, 115.4], "iao_charge": -0.07, "iao_charge_in_the_clean_stack": 0.04}], "largest_move_of_a_host_atom_angstrom": {"within 5 Å": 0.08, "beyond": 0.15}, "hirshfeld_spins": {"Si2": 0.56}, "hyperfine_couplings_MHz": [{"atom": "Si2", "isotope": "Si-29", "isotropic": -356.7, "principal_values": [-499.3, -286.6, -284.4]}, {"atom": "Si23", "isotope": "Si-29", "isotropic": -32.0, "principal_values": [-38.1, -30.1, -27.7]}, {"atom": "Si22", "isotope": "Si-29", "isotropic": -23.8, "principal_values": [-32.9, -19.4, -19.0]}, {"atom": "Si3", "isotope": "Si-29", "isotropic": -20.6, "principal_values": [-28.6, -17.8, -15.4]}], "localised_orbitals": [{"eV": -0.15, "spin": "up", "filling": 1.0, "share_on_the_near_atoms": 0.67, "largest_shares": {"Si2": 0.33, "Si10": 0.06, "Si11": 0.05}}], "included_correction_for_periodic_images_eV": 0.0}], "passivated_in_HSE06": [{"charge": "+2", "net_spin_moment_mu_B": 0, "atoms": [{"atom": "Al237", "bonds_angstrom": {"O233": 1.862, "Si11": 2.364, "Si10": 2.379}, "bond_angles_degrees": [112.7, 118.3, 119.4], "iao_charge": 0.65}], "new_bonds_angstrom": {"Si3–O221": 1.74, "Si10–Al237": 2.38, "Si11–Al237": 2.36, "O233–Al237": 1.86}, "largest_move_of_a_host_atom_angstrom": {"within 5 Å": 1.21, "beyond": 1.17}, "included_correction_for_periodic_images_eV": 0.35}, {"charge": "+1", "net_spin_moment_mu_B": 1, "atoms": [{"atom": "Al237", "bonds_angstrom": {"O233": 2.01, "Si10": 2.418, "Si11": 2.418}, "bond_angles_degrees": [101.7, 107.4, 109.6], "iao_charge": 0.24}], "new_bonds_angstrom": {"Si3–O221": 1.74, "Si10–Al237": 2.42, "Si11–Al237": 2.42, "O233–Al237": 2.01}, "largest_move_of_a_host_atom_angstrom": {"within 5 Å": 1.21, "beyond": 1.16}, "hirshfeld_spins": {"Al237": 0.5}, "hyperfine_couplings_MHz": [{"atom": "Al237", "isotope": "Al-27", "isotropic": 748.8, "principal_values": [699.8, 703.0, 843.6]}, {"atom": "Si10", "isotope": "Si-29", "isotropic": -54.4, "principal_values": [-62.5, -51.2, -49.4]}, {"atom": "Si11", "isotope": "Si-29", "isotropic": -41.8, "principal_values": [-50.5, -37.8, -37.2]}, {"atom": "Si19", "isotope": "Si-29", "isotropic": -31.3, "principal_values": [-36.9, -29.1, -27.8]}], "localised_orbitals": [{"eV": 0.49, "spin": "up", "filling": 1.0, "share_on_the_near_atoms": 0.81, "largest_shares": {"Al237": 0.43, "Si10": 0.07, "Si11": 0.07}}], "included_correction_for_periodic_images_eV": 0.1}, {"charge": "0", "net_spin_moment_mu_B": 0, "atoms": [{"atom": "Al237", "bonds_angstrom": {"Si11": 2.361, "Si10": 2.372, "Si3": 2.44}, "bond_angles_degrees": [106.5, 107.7, 120.6], "iao_charge": 0.2}], "new_bonds_angstrom": {"Si3–Al237": 2.44, "Si10–Al237": 2.37, "Si11–Al237": 2.36}, "largest_move_of_a_host_atom_angstrom": {"within 5 Å": 0.18, "beyond": 0.26}, "included_correction_for_periodic_images_eV": 0.0, "near_atoms_angstrom": {"Al237": [0.0, 0.0, 0.0], "Si11": [-0.46, -2.13, 0.91], "Si10": [-0.45, 1.97, 1.24], "Si3": [2.37, 0.01, -0.58], "O233": [-2.69, -0.15, -1.01], "Si23": [1.45, -1.94, 2.32], "O121": [3.01, -1.48, -0.59], "O120": [3.31, 0.56, 0.66], "O232": [2.8, 0.91, -1.83], "Si22": [1.47, 2.06, 2.56], "O208": [0.23, 0.11, -3.7], "Si172": [-2.67, -0.46, -2.61], "N133": [-1.58, -1.72, -3.0], "Si20": [-2.35, -1.99, 2.33], "Si4": [-0.34, 3.86, -0.03], "Si19": [-2.43, 1.99, 2.42], "Si30": [1.5, 0.01, 3.7]}}], "run_times": ["r²SCAN relaxation in our DFT code, 10 runs (235 to 236 atoms): 60 to 140 s each on 16 vCPUs (AMD EPYC).", "search of the defect's forms with the learned potential PET-MAD, 2 runs (235 atoms): 167 to 201 s each on 16 vCPUs (Intel Xeon).", "r²SCAN single point with a search for lower states in our DFT code, 4 runs (235 to 236 atoms): 84 to 185 s each on 16 vCPUs (AMD EPYC).", "r²SCAN rough single points on the proposed forms in our DFT code, 3 runs (235 atoms): 51 to 187 s each on 16 vCPUs (AMD EPYC, Intel Xeon).", "HSE06 relaxation in our DFT code, 4 runs (235 to 236 atoms): 206 to 580 s each on 16 vCPUs (AMD EPYC).", "HSE06 single point with a search for lower states in our DFT code, 4 runs (235 to 236 atoms): 29 to 35 s each on one H200.", "HISS single point with a search for lower states in our DFT code, 4 runs (235 to 236 atoms): 45 to 52 s each on one H200.", "TASK single point with a search for lower states in our DFT code, 4 runs (235 to 236 atoms): 90 to 151 s each on 16 vCPUs (AMD EPYC).", "r²SCAN relaxation in our DFT code, 9 runs (235 to 236 atoms): 11 to 20 s each on one H100.", "r²SCAN single point with a search for lower states in our DFT code, 3 runs (235 atoms): 12 to 13 s each on one H100.", "HSE06 relaxation in our DFT code, 4 runs (235 atoms): 15 to 32 s each on one H100.", "HSE06 single point with a search for lower states in our DFT code, 3 runs (235 atoms): 32 to 34 s each on one H100.", "HISS single point with a search for lower states in our DFT code, 3 runs (235 atoms): 48 to 49 s each on one H100.", "TASK single point with a search for lower states in our DFT code, 3 runs (235 atoms): 11 to 13 s each on one H100."]}